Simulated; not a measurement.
{"formula": "ScAu2Al4", "space_group": "Pnma", "property": "relaxed structure and formation energy", "method": {"name": "r²SCAN", "program": "our DFT code", "known_error": "On alloys and other crystals with few anions or none in our tests, it missed measured formation enthalpies by 0.05 eV per atom and volumes by 1.5% on average. Its competing phases and elements may have used any of our builds. Put on one zero, their energies agreed within 0.13 meV per atom in nine of ten, but about one magnetic run in fifty ended in another state."}, "notes": ["A learned potential took the relaxation's first steps, and DFT finished it. No distortion of lower symmetry was looked for, except any that an order of spins or orbitals brings, so the crystal may be unstable against one.", "The values with spin–orbit coupling rest on a further run, with no atom moved. All the others leave it out. In our tests on six compounds, our DFT code and VASP differed by 0.01 eV per atom on average in the coupling's effect on the formation energy.", "The hull is built from a list of measured and predicted phases of these elements, in the same method. Most of those were relaxed by a learned potential and then loosely by DFT, which in a few left the potential's cell as it was.", "In our tests the cohesive energies of 22 transition metals missed by 0.4 eV per atom on average, and a compound carries its elements' errors in proportion.", "The states at the Fermi level are averaged over about 0.1 eV.", "A label such as Au1 counts that element's sites, in the structure's order.", "The formation energy is relative to hcp Sc (ferromagnetic in r²SCAN, unlike the real metal; the moments lower that metal by about 40 meV per Sc atom), fcc Au and fcc Al.", "Our list of phases has no other structure of this formula, so none was compared."], "structure": {"cell": {"a": 16.788, "b": 4.201, "c": 6.948}, "sites": [["Sc", "4c", 0.142, 0.25, 0.023], ["Au", "4c", 0.2169, 0.25, 0.551], ["Au", "4c", 0.4632, 0.25, 0.7493], ["Al", "4c", 0.0648, 0.25, 0.4702], ["Al", "4c", 0.3087, 0.25, 0.2511], ["Al", "4c", 0.3151, 0.25, 0.8403], ["Al", "4c", 0.4647, 0.25, 0.3747]], "relaxed_in": "r²SCAN", "before_relaxation": {"source": "a calculated one from the Alexandria database", "space_group": "Pnma", "cell": {"a": 16.958, "b": 4.239, "c": 6.941}, "sites": [["Sc", "4c", 0.142, 0.25, 0.0225], ["Au", "4c", 0.2179, 0.25, 0.5482], ["Au", "4c", 0.4632, 0.25, 0.7493], ["Al", "4c", 0.0662, 0.25, 0.4725], ["Al", "4c", 0.3103, 0.25, 0.248], ["Al", "4c", 0.3152, 0.25, 0.8378], ["Al", "4c", 0.4641, 0.25, 0.3711]]}}, "values": {"formation_energy_eV_per_atom": -0.573, "energy_above_hull_meV_per_atom": 22, "cohesive_energy_eV_per_atom": 4.18, "band_gap_eV": 0.0, "states_at_fermi_level_per_eV_per_atom": 0.26, "unenhanced_sommerfeld_coefficient_mJ_per_K2_per_mol_of_atoms": 0.61, "density_g_per_cm3": 7.41, "volume_Å3_per_atom": 17.5, "magnetic_order": "none", "formation_energy_with_spin_orbit_eV_per_atom": -0.609, "band_gap_with_spin_orbit_eV": 0.0, "states_at_fermi_level_with_spin_orbit_per_eV_per_atom": 0.26, "dimensions_of_bonding": 3, "is_polar": false, "nearest_neighbours_Å": {"Au–Al": 2.56, "Sc–Al": 2.94}, "neighbours": {"Sc": "10 Al at 2.94 to 3.37 Å and 4 Au (2 at 3.16 and 2 at 3.17 Å)", "Au1 and Au2": "7 Al at 2.56 to 2.64 Å and 2 Sc at 3.16 to 3.17 Å", "Al1": "4 Au (1 at 2.59, 1 at 2.61 and 2 at 2.64 Å), 5 Al (1 at 2.93 and 4 at 3.05 Å) and 1 Sc at 3.37 Å", "Al2 and Al4": "3 Au at 2.56 to 2.60 Å, 4 Al at 2.76 to 3.02 Å and 3 Sc at 2.94 to 3.22 Å", "Al3": "4 Au (1 at 2.57, 1 at 2.60 and 2 at 2.62 Å), 5 Al (1 at 2.86, 2 at 3.02 and 2 at 3.05 Å) and 3 Sc (2 at 3.13 and 1 at 3.17 Å)"}, "lowest_mixture_of_other_formulas": [{"formula": "Sc2Au3Al5", "space_group": "Cmc2_1", "share_of_atoms": 0.612, "formation_energy_eV_per_atom": -0.665, "structure_is_from": "Alexandria"}, {"formula": "AuAl2", "space_group": "Fm-3m", "share_of_atoms": 0.306, "formation_energy_eV_per_atom": -0.483, "structure_is_from": "the Materials Project"}, {"formula": "ScAl3", "space_group": "Pm-3m", "share_of_atoms": 0.082, "formation_energy_eV_per_atom": -0.481, "structure_is_from": "the Materials Project"}], "energy_above_that_mixture_meV_per_atom": 22}, "notes_on_the_results": {"notes": ["No lower state came from starting with parallel or opposed spins."]}, "run_times": {"relaxation_and_ground_state": ["The learned potential PET-MAD, first guess at the structure, which DFT may not use (28 atoms): 17 s on 4 vCPUs (Intel Xeon).", "Our DFT code, r²SCAN single point (28 atoms, 24 k-points, spin-polarised): 17 s on 4 vCPUs (AMD EPYC).", "Our DFT code, r²SCAN single point, 12 runs: from 12 s (28 atoms, 96 k-points, light settings) to 70 s (56 atoms, 48 k-points, spin-polarised, light settings) on 16 vCPUs, summing to 6.4 min.", "Our DFT code, r²SCAN relaxation (28 atoms, 84 k-points, 5 steps): 16 s on 16 vCPUs (AMD EPYC).", "Our DFT code, r²SCAN single point with band energies (28 atoms, 100 k-points, bands at 118 k-points): 54 s on 16 vCPUs (Intel Xeon).", "Our DFT code, r²SCAN single point with density of states (28 atoms, 64 k-points, 512-point k-mesh for the density of states): 37 s on 16 vCPUs (Intel Xeon).", "Our DFT code, r²SCAN+SOC single point with density of states (28 atoms, 64 k-points, 512-point k-mesh for the density of states): 53 s on 16 vCPUs (AMD EPYC).", "Together these used 2.5 vCPU-hours."]}}